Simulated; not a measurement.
{"formula": "W2Rh9Zn", "space_group": "P4/mmm", "property": "plasma frequency and Fermi velocity", "method": {"name": "r²SCAN", "program": "The DFT code and BoltzTraP2 26.3.1", "known_error": "In our tests on 28 metals, its plasma frequencies missed the measured ones by 13% in the median and were mostly too high, most of all in the magnets Fe and FeSn, at 1.7 and 2.6 times the measured."}, "notes": ["BoltzTraP2 interpolated the bands from 767 irreducible k-points. The sums over the Fermi surface are at 300 K, without spin–orbit coupling. The plasma frequency is Drude's, unscreened. All electrons are taken to have one mean free path λ, which isn't calculated. Correlations that make electrons heavier are left out."], "structure": {"cell": {"a": 3.829, "c": 11.441}, "sites": [["W", "2g", 0, 0, 0.3258], ["Rh", "1c", 0.5, 0.5, 0], ["Rh", "2e", 0, 0.5, 0.5], ["Rh", "2h", 0.5, 0.5, 0.3358], ["Rh", "4i", 0, 0.5, 0.1704], ["Zn", "1a", 0, 0, 0]], "relaxed_in": "r²SCAN", "starting_structure": "a calculated one from the Alexandria database"}, "values": {"plasma_frequency_eV": 4.8, "rms_fermi_velocity_1e5_m_per_s": 4.29, "resistivity_times_mean_free_path_1e-16_ohm_m2": 9.77, "lowest_plasma_frequency_eV": 3.79, "highest_plasma_frequency_eV": 5.23, "resistivity_times_mean_free_path_along_best_axis_1e-16_ohm_m2": 8.19, "resistivity_times_mean_free_path_along_worst_axis_1e-16_ohm_m2": 15.9}, "ground_state": {"method": "r²SCAN", "program": "dft", "energy_above_hull_meV_per_atom": 5, "magnetic_order": "none"}, "notes_on_the_results": {"notes": ["The plasma frequency is 5.23 eV in the ab plane and 3.79 along c, with a root mean square of 4.80. On their own k-mesh, these sums have 0.67 states per eV and atom at the Fermi level.", "The resistivity times λ is 8.19 × 10⁻¹⁶ Ω m² in the ab plane and 15.9 along c, with a harmonic mean of 9.77."]}, "run_times": {"this_property": ["r²SCAN single point with band energies (12 atoms, 256 k-points, bands at 56 k-points): 23 s on 4 vCPUs (Intel Xeon).", "r²SCAN single point with band energies, 6 runs (12 atoms, 256 k-points): from 11 s (bands at 126 k-points) to 29 s (bands at 767 k-points) on 16 vCPUs (AMD EPYC), summing to 1.9 min.", "BoltzTraP2, band interpolation and Boltzmann transport, 4 runs (12 atoms, 12 bands): from 4 s (56 irreducible k-points) to 8 s (767 irreducible k-points) on 4 vCPUs (Intel Xeon), summing to 21 s.", "Together these used 34 vCPU-minutes."]}}